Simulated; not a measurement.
{"formula": "Sr6RhPt2", "space_group": "P-31m", "property": "Bader charges", "method": {"name": "r²SCAN, with Bader's analysis of the density", "program": "our DFT code", "known_error": "In our tests on over 100 crystals, our DFT code's and VASP's mean charges of an element differed by 0.01 e in the median, and by about 0.3 e at most, in perchlorates, where our DFT code's match a calculation with all the electrons."}, "notes": ["A Bader charge is not an oxidation state: in a salt it's usually smaller, and in an alloy it also counts how the atoms share the space.", "Our own script averages the atoms' charges, and gives any maximum of the density on a bond between two like atoms of a non-metal or metalloid to those atoms.", "Electrons between the atoms, as in an electride, count as an atom's unless the density has a maximum there.", "The values leave out spin–orbit coupling."], "values": {"mean_charges_e": {"Sr": 1.15, "Rh": -2.87, "Pt": -2.02}, "mean_basin_volumes_Å3": {"Sr": 27.3, "Rh": 68.8, "Pt": 48.5}}, "structure": {"cell": {"a": 7.371, "c": 7.004}, "sites": [["Sr", "6k", 0.33, 0, 0.2529], ["Rh", "1a", 0, 0, 0], ["Pt", "2d", "1/3", "2/3", 0.5]], "relaxed_in": "r²SCAN", "starting_structure": "a calculated one from the Alexandria database"}, "ground_state": {"method": "r²SCAN", "program": "our DFT code", "energy_above_hull_meV_per_atom": 47, "magnetic_order": "none"}, "run_times": {"this_property": ["Our DFT code, r²SCAN single point with Bader charges (9 atoms, 7×7×7 k-mesh): 25 s on 4 vCPUs (AMD EPYC)."]}}